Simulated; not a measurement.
{"film": "amorphous InGaZnO₄", "defect": "one added H", "method": "Plane-wave PAW DFT in VASP 6.6.1, with the potentials In_d, Ga_d_GW, Zn, O and H, at 450 eV, in a periodic amorphous cell of about 72 metal atoms, made self-consistent at the one k-point (¼, ¼, ¼). Each run begins with a rough one in PBEsol, which in a charged cell gives a BRMIX warning, as it starts from neutral atoms. Every run is a single point at a structure that r²SCAN relaxed in our DFT code, in a cell that a learned potential had quenched. A defect's structure is a minimum from a search about one site. It needn't be the lowest there, nor its charge the stable one. The cell has one defect for about 100 O, and a uniform background cancels any charge. Its O are matched to the perfect film's by the least movement, which also names any vacant site, and a distance from the defect is from the nearest of that site and its H. r²SCAN and LAK are meta-GGAs, and HSE06 is a screened hybrid. A quadrupole coupling, as NMR sees it, is C_Q = eQV_zz/h, where V_zz is the largest principal value in size of the electric field gradient at the nucleus, with the atoms at rest and no spin. η is that tensor's asymmetry, from 0 to 1, and near 1 the sign of C_Q means little. Q is 2.85783 for ²H, −25.58 for ¹⁷O, 772 for ¹¹⁵In, 107 for ⁷¹Ga and 122 for ⁶⁷Zn, in mb (Pyykkö, Mol. Phys. 116, 1328, 2018), the last good to 8%. The cores are frozen, so their polarisation is left out. The atoms described are any H, any hydroxyl's O, the nearest metal to any H on metal and, where electrons are trapped, the nearby metal or pair of metals whose spheres gain most s electrons in r²SCAN. Beside an H, those must also match the metals that hold the electrons in our DFT code. If that leaves no O or no metal, the most changed one is added, which is that within 4 Å whose 1s level the defect moves most, up or down. In, Ga and Zn count as bonded to O within 2.65, 2.35 and 2.5 Å, and to H within 2.45, 2.2 and 2.25, and H to O within 1.3.", "film's_making": "The film is modelled by 8 cubic, periodic and stoichiometric cells of 168 atoms, with no surface and no hydrogen of their own. A learned potential cooled each from a melt, at 10 K/ps from 1,900 to 700 K, at no pressure. r²SCAN relaxed the cells to zero pressure, though a cube keeps a shear stress of about 1 GPa, and aged them: it put a vacancy (neutral, and +2) or a proton at each O, or a hydride beside each metal atom, relaxed, undid that and relaxed again, and kept any form that was over 0.04 eV lower with no O–O or metal–metal bond. A wider search can still find lower ones. A sputtered or ALD film isn't made so, and its structure may differ.", "known_errors": "Against PySCF's r²SCAN with all electrons in 11 small molecules, the gradients at In, Ga and Zn were on average 10 to 12% too small with the usual potentials, and 2 to 4% with semicore ones, which free the next s and p shells. With either they were about 4% too small at O, and 3% too large at H. In four cells of amorphous InGaZnO₄, semicore potentials raised In's by 10%, Ga's by 9% and Zn's by 4%. No value here is corrected for that. In five defects' cells with the usual potentials, a cutoff of 600 eV or four k-points moved an element's in r²SCAN by under 1% on average. No larger cell was tried, and no second code has repeated a film.", "lab_check": "Against seven measured couplings of Zn, Ga and O in crystalline oxides and hydroxides, r²SCAN's median miss was 20%, which misses our bar of 15%, LAK's 20% and HSE06's 18%. r²SCAN's were 20 to 26% too small at three Ga, 43% at the one Zn, and up to 17% too large at three O. With semicore potentials, which we tried afterwards, its median miss was 18%. We found none at In or H, or in a film.", "series": "Quadrupole couplings: added H atoms in amorphous InGaZnO₄", "cell": {"name": "cell 7, site 140", "atoms_with_no_defect": "In24 Ga24 Zn24 O96", "side_Å": 12.85, "film's_density_g/cm³": 5.84}, "charge": "−1", "hydrogen_is": "H on metal", "atoms_within_4_Å_of_the_defect_or_described_below,_by_their_numbers_in_this_cell,_xyz_in_Å": "H 168: 0.00 0.00 0.00; Ga 45: 0.49 0.82 1.56; In 0: -0.33 0.69 -1.71; O 75: 2.30 0.02 1.09; O 167: 0.24 -2.53 0.37; O 108: 0.99 2.36 0.47; O 154: -1.32 1.46 1.76; Ga 27: -1.00 -1.92 1.59; O 102: 0.08 -0.82 2.57; O 76: -2.21 1.28 -0.99; O 137: 1.69 1.00 -2.12; Zn 49: 2.61 1.54 -0.22; O 142: -0.94 -1.13 -2.67; In 1: 2.28 -2.05 0.62; O 140: -2.67 -1.38 1.09; In 11: -1.92 2.91 0.48; O 87: 2.86 -1.63 -1.42; O 92: -0.54 2.96 -2.07; In 13: -3.68 0.04 -0.19; O 145: 0.96 1.59 3.34", "about_this_form": ["This form came from a search for H on metal, which usually isn't the lowest at this charge: in r²SCAN a hydroxyl beside a metal–metal bond is often lower."], "nuclei": [{"nucleus": "²H of atom 168", "is": "an H on metal", "neighbours_(and_how_many_O_each_metal_has)": "Ga at 1.83 Å (5 O), In at 1.88 Å (4 O); nearest O at 2.54 and 2.57 Å", "C_Q_MHz": {"r²SCAN": 0.055, "LAK": 0.057, "HSE06": 0.058}, "η": {"r²SCAN": 0.29, "LAK": 0.29, "HSE06": 0.29}}, {"nucleus": "¹⁷O of atom 108", "is": "the most changed O within 4 Å", "neighbours_(and_how_many_O_each_metal_has)": "Zn at 1.87 Å (4 O), Zn at 1.93 Å (5 O), Ga at 1.95 Å (5 O)", "from_the_defect_Å": 2.6, "in_the_perfect_film": "Zn at 1.91 Å (4 O), Zn at 1.92 Å (4 O), Ga at 1.96 Å (5 O), In at 2.35 Å (6 O)", "moved_from_there_Å": 0.2, "in_the_perfect_film_in_r²SCAN": {"C_Q_MHz": -1.25, "η": 0.69}, "C_Q_MHz": {"r²SCAN": 1.51, "LAK": 1.43, "HSE06": 1.55}, "η": {"r²SCAN": 0.81, "LAK": 0.77, "HSE06": 0.86}}, {"nucleus": "⁷¹Ga of atom 45", "is": "the nearest metal to an H on metal", "neighbours": "O at 1.92, 1.95, 1.98, 2.00 and 2.03 Å; H at 1.83 Å; nearest metal Zn at 2.85 Å", "from_the_defect_Å": 1.83, "in_the_perfect_film": "O at 1.88, 1.91, 1.95, 1.96 and 1.97 Å; nearest metal Zn at 2.86 Å", "moved_from_there_Å": 0.29, "in_the_perfect_film_in_r²SCAN": {"C_Q_MHz": 15.4, "η": 0.13}, "C_Q_MHz": {"r²SCAN": 10.0, "LAK": 9.8, "HSE06": 10.6}, "η": {"r²SCAN": 0.38, "LAK": 0.36, "HSE06": 0.4}}], "other_atoms_within_4_Å": {"columns": "the atom (and its neighbours), its distance from the defect in Å, C_Q in MHz in the perfect film in r²SCAN, the same here in r²SCAN, LAK and HSE06, and η here in r²SCAN", "rows": ["In 0 (4 O and 1 H, was 5 O) 1.88 170 -206 -204 -216 0.34", "O 75 (InGaZn2) 2.54 -1.91 -2.42 -2.28 -2.54 0.41", "O 167 (In2Ga) 2.57 5.21 5.77 5.38 6.02 0.28", "O 154 (In2Ga) 2.64 3.98 4.21 3.85 4.46 0.45", "Ga 27 (4 O) 2.69 -15.8 19.0 19.2 19.6 0.91", "O 102 (InGa2) 2.70 5.18 4.87 4.49 5.11 0.57", "O 76 (In3Ga, was In3) 2.74 4.79 3.46 3.27 3.61 0.97", "O 137 (In2GaZn) 2.89 2.83 3.51 3.27 3.71 0.43", "Zn 49 (5 O, was 4 O) 3.03 -25.7 -29.9 -30.2 -31.1 0.27", "O 142 (InGaZn) 3.05 5.18 6.15 5.73 6.36 0.21", "In 1 (5 O) 3.13 -135 -187 -184 -200 0.31", "O 140 (In2Ga) 3.20 5.86 6.21 5.74 6.50 0.41", "In 11 (5 O, was 6 O) 3.52 318 293 291 307 0.84", "O 87 (In2Ga) 3.59 6.48 6.12 5.64 6.43 0.50", "O 92 (In2Ga, was In3Ga) 3.65 -4.04 4.89 4.67 5.07 0.79", "In 13 (5 O, was 4 O) 3.68 178 -186 -183 -196 0.80", "O 145 (In2Ga2) 3.83 -2.95 -2.90 -2.81 -2.96 0.86"]}, "run_times": ["r²SCAN ground state, with core levels and field gradients, in VASP, 2 runs (168 to 169 atoms): 401 to 541 s each on 16 vCPUs (AMD EPYC, Intel Xeon).", "LAK ground state, with core levels and field gradients, in VASP (169 atoms): 825 s on 16 vCPUs (Intel Xeon).", "HSE06 ground state, with core levels and field gradients, in VASP (169 atoms): 2,849 s on 16 vCPUs (Intel Xeon)."]}